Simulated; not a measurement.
{"material": "amorphous Ta₇₃Al₂₇ oxide", "nominal_atomic_percent": {"Al": 8.36, "O": 69.04, "Ta": 22.6}, "how_its_cells_were_made": "The learned potential PET-MAD-S 1.6 cooled 6 melts of about 98 atoms (starting temperature 4200 to 4400 K) at 93 to 97 K/ps, with its pressure corrected to DFT's, to 45% of their starting temperature, and then to 300 K in a few ps. VASP, in r²SCAN+rVV10 without spin, then relaxed each glass's atoms and volume at 0 K. Springs kept the hot anions from pairing. So fast a quench leaves more disorder than a real glass has, and the composition may really crystallise or unmix.", "cell": "Number 5 of 6. One cell's values scatter about the glass's.", "atoms_in_the_cell": {"Al": 8, "O": 67, "Ta": 22}, "structure": {"method": "A learned potential's quench, last relaxed in r²SCAN+rVV10 by our DFT code.", "cubic_cell_side_angstrom": 10.978, "positions_angstrom": {"Al": [[3.76, 2.75, 4.39], [4.84, 5.16, 6.86], [5.25, 6.23, 1.19], [8.76, 3.51, 2.29], [0.28, 7.11, 7.29], [4.18, 5.71, 4.26], [8.5, 10.05, 9.99], [7.12, 5.58, 3.18]], "O": [[0.07, 6.69, 3.84], [1.89, 9.05, 9.74], [7.28, 3.77, 3.24], [7.37, 6.57, 4.63], [5.6, 8.75, 3.89], [8.9, 8.68, 3.27], [10.41, 8.03, 6.06], [3.82, 2.22, 8.09], [1.72, 0.45, 8.76], [6.8, 0.85, 7.32], [9.97, 2.39, 8.73], [6.36, 1.93, 1.52], [8.8, 3.94, 7.08], [9.32, 4.86, 10.02], [8.0, 2.1, 5.2], [8.89, 1.8, 2.81], [5.7, 9.86, 1.51], [7.86, 9.01, 5.77], [3.54, 5.0, 8.08], [5.35, 5.67, 2.97], [1.84, 7.52, 6.55], [3.41, 0.2, 3.08], [4.9, 6.54, 5.68], [0.54, 1.06, 3.56], [0.15, 1.34, 10.96], [5.98, 3.82, 6.64], [4.14, 10.81, 7.16], [7.23, 10.83, 3.28], [2.21, 6.86, 10.81], [4.65, 9.15, 9.37], [2.85, 9.07, 4.1], [2.75, 1.55, 5.22], [8.21, 0.72, 10.44], [5.61, 0.76, 9.8], [0.47, 3.92, 0.83], [8.71, 3.02, 0.56], [0.75, 4.09, 9.2], [3.09, 3.07, 2.78], [10.73, 2.84, 5.69], [6.66, 5.11, 0.42], [10.39, 6.64, 0.83], [5.97, 6.17, 7.96], [1.71, 5.46, 2.2], [5.29, 1.92, 4.3], [0.2, 9.33, 0.5], [7.07, 2.95, 9.05], [7.19, 9.52, 8.97], [1.59, 10.6, 6.13], [10.27, 3.85, 3.26], [10.79, 7.4, 8.94], [8.36, 9.36, 0.61], [6.93, 7.25, 1.78], [1.55, 2.71, 7.35], [3.08, 9.82, 0.91], [0.11, 5.43, 6.97], [2.78, 3.0, 10.59], [0.47, 9.41, 4.07], [8.72, 5.4, 2.09], [5.76, 8.67, 7.19], [10.06, 10.21, 9.2], [7.77, 7.25, 9.88], [4.06, 7.71, 1.63], [3.9, 4.28, 5.23], [5.05, 7.06, 10.48], [2.71, 6.57, 4.08], [9.71, 0.1, 5.29], [3.98, 5.01, 0.86]], "Ta": [[2.57, 3.98, 1.28], [9.54, 9.24, 4.94], [3.48, 8.39, 10.73], [10.7, 3.69, 7.4], [9.93, 1.78, 4.42], [7.39, 9.12, 2.13], [1.51, 7.75, 4.75], [0.6, 10.7, 10.11], [6.31, 7.92, 5.4], [8.28, 5.9, 0.13], [1.88, 10.92, 4.26], [7.35, 2.77, 7.09], [6.86, 1.7, 3.41], [4.15, 9.49, 2.53], [2.6, 0.95, 7.15], [6.9, 1.92, 10.64], [10.86, 5.49, 2.45], [6.12, 7.68, 8.97], [2.66, 3.54, 8.77], [10.34, 3.1, 10.46], [5.7, 10.64, 8.22], [0.53, 7.67, 10.61]]}}, "density": {"method": "The volume that VASP's r²SCAN+rVV10 gave after the learned potential's quench.", "known_error": "It was 4% from the measured density (root mean square) in 45 oxide glasses and dense films.", "g_per_cm3": 6.61}, "thermal_conductivity": {"method": "Calculated by the harmonic theory of Allen and Feldman, in r²SCAN+rVV10 without spin, by our plane-wave PAW DFT code. That relaxed the cell's atoms again at its volume, to 0.003 eV/Å, and found its force constants by perturbation theory, at 500 eV and Γ. They were interpolated to 4×4×4 wavevectors, with the long-ranged forces of the Born charges. A mode's diffusivity sums its couplings to the others by the heat flux, and we gave that sum's delta function a Gaussian's standard deviation of 1.2 meV, which is four spacings of the lower half of the modes. The modes have Bose–Einstein statistics, and the structure is frozen at every temperature. Anharmonicity, the long free paths of sound waves, any electrons' heat and a film's interfaces are left out.", "known_error": "It usually reads low, and it failed its check on films. For about 55 bulk oxide glasses at room temperature, it gave a median 0.8 of the measured value, and 0.65 to 1.1 for eight in ten. About a quarter of those were measured as diffusivities, which we multiplied by our own heat capacities. For 19 oxide and nitride films the median was 0.8 too, but that range was 0.5 to 1.6, and it predicted the changes between one laboratory's films no better than assuming none. In–Zn and In–Ga–Zn oxides read 0.45 to 0.75, and no oxide of Hf or Zr could be checked. Other temperatures are nearly unchecked, and the cold values can be much lower still, as Si₃N₄'s was at 100 K.", "at_300_k_w_per_m_k": 0.628, "along_x_y_and_z_at_300_k_w_per_m_k": [0.632, 0.634, 0.62], "by_temperature_w_per_m_k": {"100 K": 0.312, "150 K": 0.424, "200 K": 0.511, "250 K": 0.577, "300 K": 0.628, "400 K": 0.698, "500 K": 0.74, "600 K": 0.766}}, "dielectric_response": {"method": "Perturbation theory in r²SCAN+rVV10 by our DFT code, on a shifted 2×2×2 mesh, with the ions' part from the harmonic modes at Γ. One soft mode can dominate that part in a cell.", "known_error": "These weren't themselves checked against measurements. In 356 oxide cells both constants were a median 2% above those of a method in VASP, whose static constant erred by about 25% against measured oxides. That one was 1.6 to 1.8 times too high for five of nine films with much La or Zr, and only 0.4 to 0.6 of the four highest measured constants, those of Nb₂O₅, SrTa₂O₆, LaLuO₃ and a bismuth borate.", "electronic_dielectric_constant": 3.77, "static_dielectric_constant": 15.0, "mean_born_charges_e": {"Al": 3.35, "O": -2.23, "Ta": 5.58}}, "run_times": ["r²SCAN+rVV10 relaxation, perturbation theory with a field and Allen–Feldman sums in our DFT code (97 atoms): 446 s on 16 vCPUs (AMD EPYC)."]}